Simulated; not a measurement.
{"formula": "CaFeF5", "space_group": "P2_1/c", "property": "dielectric response", "method": {"name": "r²SCAN+U (U = 2.5 eV on Fe) finite displacements for the vibrations and the Born charges, by forces and Berry phases, and HSE06 perturbation theory for the electronic permittivity, at 0 K, in its magnetic order", "program": "dft", "known_error": "In our tests of this method on magnetic insulators in which HSE06 gave a value, most of them with a U, the electronic permittivity was typically 5% from the measured one (12 crystals, whose mean errors reached 10%), and the static one typically 7% (15, many measured at room temperature, whose mean errors reached 21%)."}, "notes": ["Perturbation theory here doesn't take r²SCAN with spin, so the electronic permittivity is HSE06's, on the same structure.", "The indices and the reflectance, at normal incidence, hold well below the gap and above the vibrations, and the polarisability is by Clausius and Mossotti's relation. A single permittivity is a mean over directions, and the single index and the reflectance follow from the mean electronic permittivity. The principal indices are listed lowest first, and the birefringence is their spread.", "Tensors have x along a and y in the plane of a and b, and a Born tensor is that of the atom at its site's listed position, with a row for each direction of the field. An element's sites are numbered in the structure's order.", "The listed frequencies are harmonic, at Γ and transverse, with each degenerate set given once. Stability away from Γ wasn't calculated.", "The remaining notes are on the crystal's structure and ground state.", "In our tests on five chlorides and bromides, the gap in r²SCAN with a U was up to 1.5 eV too narrow. We have tested no fluoride, whose gap may be several eV too narrow.", "r²SCAN+U can choose the wrong magnetic order, or give one to a crystal that really has none."], "structure": {"cell": {"a": 5.494, "b": 10.118, "c": 7.601, "beta": 109.79}, "sites": [["Ca", "4e", 0.0308, 0.02, 0.2549], ["Fe", "4e", 0.3934, 0.2457, 0.6], ["F", "4e", 0.104, 0.1196, 0.5551], ["F", "4e", 0.1434, 0.1117, 0.0037], ["F", "4e", 0.3254, 0.64, 0.3615], ["F", "4e", 0.3467, 0.2023, 0.3371], ["F", "4e", 0.3867, 0.6004, 0.8089]], "relaxed_in": "r²SCAN+U (U = 2.5 eV on Fe)", "starting_structure": "a measured one from the Crystallography Open Database"}, "values": {"static_permittivity": 7.39, "electronic_permittivity": 2.19, "ionic_permittivity": 5.19, "refractive_index": 1.48, "principal_refractive_indices": [1.474, 1.483, 1.486], "birefringence": 0.012, "reflectance_below_the_gap": 0.038, "electronic_polarisability_Å3_per_formula_unit": 6.76, "static_permittivity_tensor": [[6.39, 0, -0.34], [0, 8.29, 0], [-0.34, 0, 7.48]], "electronic_permittivity_tensor": [[2.2, 0, 0.01], [0, 2.21, 0], [0.01, 0, 2.18]], "born_charges_e": [{"site": "Ca", "mean": 2.51, "tensor": [[2.57, 0.01, 0.07], [-0.17, 2.56, -0.05], [0.08, 0.01, 2.4]]}, {"site": "Fe", "mean": 3.36, "tensor": [[3.33, -0.1, 0], [0.02, 3.38, 0], [-0.01, 0.18, 3.38]]}, {"site": "F1", "mean": -1.18, "tensor": [[-1.24, -0.55, 0.04], [-0.49, -1.23, -0.09], [0.07, -0.1, -1.07]]}, {"site": "F2", "mean": -1.2, "tensor": [[-1.06, -0.49, -0.07], [-0.46, -1.34, -0.28], [-0.09, -0.3, -1.21]]}, {"site": "F3", "mean": -1.14, "tensor": [[-1.5, -0.63, -0.27], [-0.67, -1.18, -0.22], [-0.23, -0.18, -0.75]]}, {"site": "F4", "mean": -1.2, "tensor": [[-0.85, -0.15, 0.45], [-0.15, -0.8, -0.03], [0.45, -0.01, -1.95]]}, {"site": "F5", "mean": -1.14, "tensor": [[-1.24, -0.59, -0.22], [-0.62, -1.4, -0.27], [-0.27, -0.29, -0.79]]}], "infrared_active_frequencies_cm-1": [61, 78, 94, 105, 111, 120, 138, 151, 152, 158, 176, 177, 188, 189, 219, 222, 225, 229, 240, 249, 265, 267, 284, 288, 290, 306, 320, 341, 366, 372, 385, 403, 459, 489, 520, 529, 543, 591, 597], "permittivity_that_each_adds": [0.54, 0.01, 0.02, 0.04, 0.01, 0.0, 0.39, 0.03, 0.11, 0.18, 0.24, 0.0, 0.56, 0.19, 0.04, 0.2, 0.28, 0.05, 0.05, 0.18, 0.11, 0.76, 0.01, 0.0, 0.16, 0.01, 0.02, 0.0, 0.06, 0.14, 0.01, 0.01, 0.26, 0.15, 0.25, 0.02, 0.01, 0.09, 0.0], "other_optical_frequencies_cm-1": [54, 67, 87, 87, 97, 105, 112, 120, 136, 145, 158, 163, 163, 173, 187, 193, 201, 211, 217, 239, 243, 248, 253, 258, 272, 281, 292, 299, 315, 322, 324, 382, 413, 413, 420, 479, 488, 514, 524, 577, 599, 620], "highest_polar_longitudinal_frequency_cm-1": 662}, "ground_state": {"method": "r²SCAN+U", "program": "dft", "energy_above_hull_meV_per_atom": 15, "magnetic_order": "antiferromagnetic"}, "notes_on_the_results": {"notes": ["Of the 5.19 that the ions add to the mean permittivity, 0.76 comes from the vibration at 267 cm⁻¹ (kinetic energy 69% F and 22% Ca), 0.56 from that at 188 cm⁻¹ (54% F and 41% Ca) and 0.54 from that at 61 cm⁻¹ (94% F). The polar vibrations' mean frequency, weighted by what each adds and taken over inverse squares, is 145 cm⁻¹.", "The lowest optical vibration's kinetic energy is 93% F, and the highest one's 69% F and 30% Fe.", "The structure's symmetry forbids piezoelectricity.", "For comparison, the crystal was relaxed again and calculated wholly in PBEsol, with a U of 3.5 eV on Fe. Its volume there is 0.2% larger. That gives a mean electronic permittivity of 2.49 and a static one of 8.38, with the lowest vibration at 55 cm⁻¹. That relaxation, and any run in PBEsol with phonons or Berry phases, count in this record's times, but not in its values."]}, "run_times": {"this_property": ["r²SCAN+U finite-difference Γ-point phonons with their ground state (28 atoms, 24 k-points, spin-polarised): 53 min on 16 vCPUs (AMD EPYC).", "r²SCAN+U single point with Berry-phase polarisation, 43 runs (28 atoms, 45 k-points, spin-polarised): 1.7 to 4.0 min each on 16 vCPUs (AMD EPYC), summing to 1.8 h.", "HSE06 single point (28 atoms, 6 k-points, spin-polarised): 42 s on 16 vCPUs (AMD EPYC).", "HSE06 DFPT permittivity and Born charges with their ground state (28 atoms, 6 k-points, spin-polarised): 12 min on 16 vCPUs (AMD EPYC).", "PBEsol+U single point (28 atoms, 24 k-points, spin-polarised): 38 s on 4 vCPUs (AMD EPYC).", "PBEsol+U single point (28 atoms, 108 k-points, spin-polarised): 39 s on 16 vCPUs (AMD EPYC).", "PBEsol+U relaxation (28 atoms, 24 k-points, spin-polarised, 5 steps): 19 s on 16 vCPUs (AMD EPYC).", "PBEsol+U single point with band energies, 2 runs (28 atoms, 108 k-points, spin-polarised): 58 s (bands at 30 k-points) and 79 s (bands at 77 k-points) on 16 vCPUs (AMD EPYC).", "PBEsol+U DFPT Γ-point phonons, permittivity and Born charges with their ground state (28 atoms, 40 k-points, 48-point k-mesh for the field's response in a reduced basis, spin-polarised): 72 min on 16 vCPUs (AMD EPYC).", "Together these used 66 vCPU-hours."]}}